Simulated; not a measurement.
{"material": "Si₀.₀₆₂₅Ge₀.₉₃₇₅/Si₀.₅₃₁₂₅Ge₀.₄₆₈₇₅ on Si₀.₂₅Ge₀.₇₅(001)", "family": "junctions of silicon, germanium and tin", "design": {"substrate": "Si0.25Ge0.75", "face": "001", "first": "Si0.0625Ge0.9375", "second": "Si0.53125Ge0.46875"}, "junction": "Si₀.₀₆₂₅Ge₀.₉₃₇₅/Si₀.₅₃₁₂₅Ge₀.₄₆₈₇₅ on Si₀.₂₅Ge₀.₇₅(001)", "substrate": "Si0.25Ge0.75", "face": "001", "method": "VASP. Each layer is strained to the substrate's lattice and relaxed in r²SCAN+rVV10. Its band edges are HSE06's, plus the shift that spin–orbit coupling gives the valence edge in r²SCAN. A superlattice of the two, relaxed in r²SCAN, lines them up. An alloy's conduction edge is the centre of its lowest unfolded valley. Its valence edge comes from the centre of its cell's three top levels, split again by the standard three-band formula, with its parents' calculated splitting under this strain and the cell's own strength of spin–orbit coupling.", "check_against_measurements": {"summary": "Against 19 measured junctions on (001), the barrier for holes missed by 0.10 eV on average, which passed narrowly. Most were measured by only one laboratory each, 17 have pure silicon as one side, and only three differ in tin, by up to 10%. The four barriers for electrons all join silicon to alloys with at most 35% germanium, so those in germanium-rich or tin alloys are unchecked, as are junctions of germanium with its tin alloys, the (110) face and the gaps.", "properties": {"barrier for holes": {"bar": "met", "least_change_taken_as_resolved": "0.2 eV"}, "barrier for electrons": {"bar": "missed, with only four measured junctions against the six needed, though those were 0.05 eV off on average", "least_change_taken_as_resolved": "0.2 eV"}}}, "limits": "The atoms are at rest and the interfaces abrupt. Each layer is taken as coherent and uniform, whether or not it could be grown so. This method's gaps are mostly too small, by up to about 0.3 eV in cubic III–V compounds, 0.5 in cubic II–VI ones and 0.9 in ZnO, so it can close a narrow gap that is really open. Against the centre of the top levels in cells of 256 atoms, in r²SCAN without spin–orbit coupling, an alloy's valence edge was mostly within 0.04 eV, but up to 0.12 too low in alloys of very unlike anions, whose highest, partly localised level lay up to 0.18 above it. The small cell also mixes the valleys, so the conduction edge can lie 0.3 eV above the cell's lowest level, and is then uncertain by about 0.1.", "definition": "A barrier is the step in energy that a carrier meets in passing from the first layer into the second, as the mean of the superlattice's two interfaces. For electrons it is the second layer's conduction edge less the first's, and for holes the first layer's valence edge less the second's.", "barriers_eV": {"HSE06": {"electrons": -0.338, "holes": 0.302}, "HSE06 with spin–orbit coupling": {"electrons": -0.338, "holes": 0.367}}, "alignment_as_calculated": "of type II, with electrons in the second layer and holes in the first, whose edges lie 0.44 eV apart", "first_layer": {"material": "Si0.0625Ge0.9375", "cell": "one special quasirandom structure of 32 atoms", "unstrained_a_by_Vegards_law_A": 5.637, "mean_strain_in_plane_percent": -0.73, "strain_along_growth_axis_percent": 0.51, "mean_tensile_stress_in_plane_GPa": -1.1, "mean_bond_lengths_A": {"Ge–Ge": 2.438, "Si–Ge": 2.4}, "band_gap_eV": {"HSE06": 0.87, "HSE06 with spin–orbit coupling": 0.778}, "HSE06_valleys_above_conduction_edge_eV": {"L": [0.0, 0.0, 0.0, 0.0], "Δ": [0.09, 0.08, 0.19], "X": [0.27, 0.25, 0.33], "Γ": [0.27]}, "splitting_of_top_two_valence_bands_from_its_parents_under_this_strain_eV": 0.063, "small_cells_own_highest_level_above_the_valence_edge_eV": -0.002, "structure_before_relaxing": {"cell_A": [[7.914, 0.0, 0.0], [0.0, 7.914, 0.0], [0.0, 0.0, 11.352]], "symbols": ["Ge", "Si", "Ge", "Ge", "Ge", "Ge", "Ge", "Ge", "Ge", "Ge", "Ge", "Ge", "Ge", "Ge", "Ge", "Ge", "Ge", "Ge", "Ge", "Ge", "Ge", "Ge", "Ge", "Si", "Ge", "Ge", "Ge", "Ge", "Ge", "Ge", "Ge", "Ge"], "positions_A": [[0.0, 0.0, 0.709], [1.978, 0.0, 2.128], [1.978, 1.978, 3.547], [0.0, 1.978, 4.966], [0.0, 0.0, 6.385], [1.978, 0.0, 7.804], [1.978, 1.978, 9.223], [0.0, 1.978, 10.642], [0.0, 3.957, 0.709], [1.978, 3.957, 2.128], [1.978, 5.935, 3.547], [0.0, 5.935, 4.966], [0.0, 3.957, 6.385], [1.978, 3.957, 7.804], [1.978, 5.935, 9.223], [0.0, 5.935, 10.642], [3.957, 0.0, 0.709], [5.935, 0.0, 2.128], [5.935, 1.978, 3.547], [3.957, 1.978, 4.966], [3.957, 0.0, 6.385], [5.935, 0.0, 7.804], [5.935, 1.978, 9.223], [3.957, 1.978, 10.642], [3.957, 3.957, 0.709], [5.935, 3.957, 2.128], [5.935, 5.935, 3.547], [3.957, 5.935, 4.966], [3.957, 3.957, 6.385], [5.935, 3.957, 7.804], [5.935, 5.935, 9.223], [3.957, 5.935, 10.642]]}, "structure_after_relaxing": {"cell_A": [[7.914, 0.0, 0.0], [0.0, 7.914, 0.0], [0.0, 0.0, 11.331]], "symbols": ["Ge", "Si", "Ge", "Ge", "Ge", "Ge", "Ge", "Ge", "Ge", "Ge", "Ge", "Ge", "Ge", "Ge", "Ge", "Ge", "Ge", "Ge", "Ge", "Ge", "Ge", "Ge", "Ge", "Si", "Ge", "Ge", "Ge", "Ge", "Ge", "Ge", "Ge", "Ge"], "positions_A": [[0.027, 0.0, 0.732], [1.983, 0.004, 2.118], [1.979, 1.951, 3.517], [0.005, 1.974, 4.951], [0.0, 0.005, 6.38], [1.983, 0.005, 7.796], [2.006, 1.978, 9.23], [0.004, 1.974, 10.629], [0.0, 3.957, 0.708], [1.983, 3.953, 2.118], [1.983, 5.963, 3.511], [0.005, 5.94, 4.951], [0.005, 3.952, 6.374], [1.983, 3.952, 7.797], [1.979, 5.936, 9.206], [0.004, 5.94, 10.629], [3.93, 0.027, 0.708], [5.931, 0.004, 2.119], [5.935, 1.978, 3.541], [3.952, 1.974, 4.951], [3.957, 0.0, 6.374], [5.931, 0.005, 7.796], [5.908, 1.974, 9.236], [3.953, 1.974, 10.63], [3.956, 3.93, 0.685], [5.93, 3.953, 2.119], [5.931, 5.936, 3.536], [3.952, 5.94, 4.951], [3.952, 3.957, 6.368], [5.931, 3.952, 7.796], [5.935, 5.94, 9.211], [3.953, 5.94, 10.629]]}}, "second_layer": {"material": "Si0.53125Ge0.46875", "cell": "one special quasirandom structure of 32 atoms", "unstrained_a_by_Vegards_law_A": 5.534, "mean_strain_in_plane_percent": 1.12, "strain_along_growth_axis_percent": -1.09, "mean_tensile_stress_in_plane_GPa": 2.0, "mean_bond_lengths_A": {"Ge–Ge": 2.448, "Si–Ge": 2.408, "Si–Si": 2.369}, "band_gap_eV": {"HSE06": 0.833, "HSE06 with spin–orbit coupling": 0.807}, "HSE06_valleys_above_conduction_edge_eV": {"Δ": [0.23, 0.24, 0.0], "X": [0.34, 0.35, 0.14], "L": [0.52, 0.55, 0.55, 0.53], "Γ": [1.52]}, "splitting_of_top_two_valence_bands_from_its_parents_under_this_strain_eV": 0.116, "small_cells_own_highest_level_above_the_valence_edge_eV": -0.002, "structure_before_relaxing": {"cell_A": [[7.914, 0.0, 0.0], [0.0, 7.914, 0.0], [0.0, 0.0, 10.953]], "symbols": ["Ge", "Si", "Si", "Ge", "Ge", "Si", "Ge", "Si", "Ge", "Si", "Si", "Si", "Si", "Si", "Ge", "Ge", "Si", "Ge", "Si", "Si", "Si", "Ge", "Ge", "Ge", "Si", "Ge", "Si", "Ge", "Si", "Ge", "Ge", "Si"], "positions_A": [[0.0, 0.0, 0.685], [1.978, 0.0, 2.054], [1.978, 1.978, 3.423], [0.0, 1.978, 4.792], [0.0, 0.0, 6.161], [1.978, 0.0, 7.53], [1.978, 1.978, 8.899], [0.0, 1.978, 10.268], [0.0, 3.957, 0.685], [1.978, 3.957, 2.054], [1.978, 5.935, 3.423], [0.0, 5.935, 4.792], [0.0, 3.957, 6.161], [1.978, 3.957, 7.53], [1.978, 5.935, 8.899], [0.0, 5.935, 10.268], [3.957, 0.0, 0.685], [5.935, 0.0, 2.054], [5.935, 1.978, 3.423], [3.957, 1.978, 4.792], [3.957, 0.0, 6.161], [5.935, 0.0, 7.53], [5.935, 1.978, 8.899], [3.957, 1.978, 10.268], [3.957, 3.957, 0.685], [5.935, 3.957, 2.054], [5.935, 5.935, 3.423], [3.957, 5.935, 4.792], [3.957, 3.957, 6.161], [5.935, 3.957, 7.53], [5.935, 5.935, 8.899], [3.957, 5.935, 10.268]]}, "structure_after_relaxing": {"cell_A": [[7.914, 0.0, 0.0], [0.0, 7.914, 0.0], [0.0, 0.0, 10.947]], "symbols": ["Ge", "Si", "Si", "Ge", "Ge", "Si", "Ge", "Si", "Ge", "Si", "Si", "Si", "Si", "Si", "Ge", "Ge", "Si", "Ge", "Si", "Si", "Si", "Ge", "Ge", "Ge", "Si", "Ge", "Si", "Ge", "Si", "Ge", "Ge", "Si"], "positions_A": [[0.031, 0.031, 0.706], [2.005, -0.001, 2.083], [2.02, 1.982, 3.4], [0.016, 2.005, 4.756], [0.031, -0.03, 6.135], [2.008, 0.001, 7.5], [1.959, 1.983, 8.86], [0.016, 1.979, 10.262], [0.031, 3.926, 0.706], [2.009, 3.957, 2.078], [1.963, 5.931, 3.4], [0.015, 5.909, 4.756], [0.03, 3.985, 6.134], [1.983, 3.957, 7.478], [2.022, 5.932, 8.859], [0.017, 5.936, 10.262], [3.927, -0.029, 0.707], [5.908, -0.001, 2.086], [5.897, 1.982, 3.453], [3.942, 1.979, 4.79], [3.927, 0.029, 6.137], [5.905, 0.001, 7.502], [5.953, 1.984, 8.92], [3.938, 1.982, 10.313], [3.926, 3.986, 0.706], [5.904, 3.957, 2.079], [5.952, 5.931, 3.453], [3.942, 5.935, 4.791], [3.927, 3.929, 6.137], [5.932, 3.957, 7.478], [5.894, 5.931, 8.919], [3.939, 5.932, 10.31]]}}, "superlattice_before_relaxing": {"cell_A": [[7.914, 0.0, 0.0], [0.0, 7.914, 0.0], [0.0, 0.0, 33.418]], "symbols": ["Ge", "Si", "Ge", "Ge", "Ge", "Ge", "Ge", "Ge", "Ge", "Ge", "Ge", "Ge", "Ge", "Ge", "Ge", "Ge", "Ge", "Ge", "Ge", "Ge", "Ge", "Ge", "Ge", "Si", "Ge", "Ge", "Ge", "Ge", "Ge", "Ge", "Ge", "Ge", "Ge", "Si", "Ge", "Ge", "Ge", "Ge", "Ge", "Ge", "Ge", "Ge", "Ge", "Ge", "Ge", "Ge", "Ge", "Ge", "Ge", "Si", "Si", "Ge", "Ge", "Si", "Ge", "Si", "Ge", "Si", "Si", "Si", "Si", "Si", "Ge", "Ge", "Si", "Ge", "Si", "Si", "Si", "Ge", "Ge", "Ge", "Si", "Ge", "Si", "Ge", "Si", "Ge", "Ge", "Si", "Ge", "Si", "Si", "Ge", "Ge", "Si", "Si", "Si", "Si", "Ge", "Si", "Si", "Si", "Ge", "Si", "Ge"], "positions_A": [[0.027, 0.0, 0.732], [1.983, 0.004, 2.118], [1.979, 1.951, 3.517], [0.005, 1.974, 4.951], [0.0, 0.005, 6.38], [1.983, 0.005, 7.796], [2.006, 1.978, 9.23], [0.004, 1.974, 10.629], [0.0, 3.957, 0.708], [1.983, 3.953, 2.118], [1.983, 5.963, 3.511], [0.005, 5.94, 4.951], [0.005, 3.952, 6.374], [1.983, 3.952, 7.797], [1.979, 5.936, 9.206], [0.004, 5.94, 10.629], [3.93, 0.027, 0.708], [5.931, 0.004, 2.119], [5.935, 1.978, 3.541], [3.952, 1.974, 4.951], [3.957, 0.0, 6.374], [5.931, 0.005, 7.796], [5.908, 1.974, 9.236], [3.953, 1.974, 10.63], [3.956, 3.93, 0.685], [5.93, 3.953, 2.119], [5.931, 5.936, 3.536], [3.952, 5.94, 4.951], [3.952, 3.957, 6.368], [5.931, 3.952, 7.796], [5.935, 5.94, 9.211], [3.953, 5.94, 10.629], [0.027, 0.0, 12.063], [1.983, 0.004, 13.449], [1.979, 1.951, 14.848], [0.005, 1.974, 16.282], [0.0, 3.957, 12.039], [1.983, 3.953, 13.449], [1.983, 5.963, 14.842], [0.005, 5.94, 16.282], [3.93, 0.027, 12.039], [5.931, 0.004, 13.45], [5.935, 1.978, 14.873], [3.952, 1.974, 16.282], [3.956, 3.93, 12.016], [5.93, 3.953, 13.45], [5.931, 5.936, 14.867], [3.952, 5.94, 16.283], [0.031, 0.031, 17.703], [2.005, 7.913, 19.08], [2.02, 1.982, 20.396], [0.016, 2.005, 21.752], [0.031, 7.884, 23.132], [2.008, 0.001, 24.497], [1.959, 1.983, 25.857], [0.016, 1.979, 27.259], [0.031, 3.926, 17.702], [2.009, 3.957, 19.074], [1.963, 5.931, 20.396], [0.015, 5.909, 21.753], [0.03, 3.985, 23.131], [1.983, 3.957, 24.475], [2.022, 5.932, 25.856], [0.017, 5.936, 27.258], [3.927, 7.885, 17.704], [5.908, 7.913, 19.083], [5.897, 1.982, 20.449], [3.942, 1.979, 21.787], [3.927, 0.029, 23.134], [5.905, 0.001, 24.499], [5.953, 1.984, 25.916], [3.938, 1.982, 27.309], [3.926, 3.986, 17.703], [5.904, 3.957, 19.076], [5.952, 5.931, 20.45], [3.942, 5.935, 21.788], [3.927, 3.929, 23.133], [5.932, 3.957, 24.475], [5.894, 5.931, 25.916], [3.939, 5.932, 27.307], [0.031, 0.031, 28.65], [2.005, 7.913, 30.027], [2.02, 1.982, 31.343], [0.016, 2.005, 32.699], [0.031, 3.926, 28.65], [2.009, 3.957, 30.021], [1.963, 5.931, 31.344], [0.015, 5.909, 32.7], [3.927, 7.885, 28.651], [5.908, 7.913, 30.03], [5.897, 1.982, 31.396], [3.942, 1.979, 32.734], [3.926, 3.986, 28.65], [5.904, 3.957, 30.023], [5.952, 5.931, 31.397], [3.942, 5.935, 32.735]]}, "superlattice_after_relaxing": {"cell_A": [[7.914, 0.0, 0.0], [0.0, 7.914, 0.0], [0.0, 0.0, 33.418]], "symbols": ["Ge", "Si", "Ge", "Ge", "Ge", "Ge", "Ge", "Ge", "Ge", "Ge", "Ge", "Ge", "Ge", "Ge", "Ge", "Ge", "Ge", "Ge", "Ge", "Ge", "Ge", "Ge", "Ge", "Si", "Ge", "Ge", "Ge", "Ge", "Ge", "Ge", "Ge", "Ge", "Ge", "Si", "Ge", "Ge", "Ge", "Ge", "Ge", "Ge", "Ge", "Ge", "Ge", "Ge", "Ge", "Ge", "Ge", "Ge", "Ge", "Si", "Si", "Ge", "Ge", "Si", "Ge", "Si", "Ge", "Si", "Si", "Si", "Si", "Si", "Ge", "Ge", "Si", "Ge", "Si", "Si", "Si", "Ge", "Ge", "Ge", "Si", "Ge", "Si", "Ge", "Si", "Ge", "Ge", "Si", "Ge", "Si", "Si", "Ge", "Ge", "Si", "Si", "Si", "Si", "Ge", "Si", "Si", "Si", "Ge", "Si", "Ge"], "positions_A": [[0.035, -0.025, 0.703], [1.975, -0.001, 2.116], [1.97, 1.951, 3.508], [0.005, 1.975, 4.951], [-0.0, 0.006, 6.383], [1.983, 0.007, 7.801], [2.005, 1.979, 9.24], [0.002, 1.974, 10.644], [0.007, 3.983, 0.675], [1.975, 3.958, 2.114], [1.98, 5.963, 3.514], [0.005, 5.94, 4.956], [0.004, 3.952, 6.377], [1.983, 3.95, 7.8], [1.978, 5.935, 9.213], [0.002, 5.94, 10.643], [3.925, 0.024, 0.72], [5.942, -0.001, 2.106], [5.945, 1.979, 3.526], [3.954, 1.975, 4.936], [3.958, 0.003, 6.371], [5.931, 0.007, 7.8], [5.908, 1.974, 9.243], [3.954, 1.974, 10.635], [3.952, 3.934, 0.692], [5.941, 3.958, 2.104], [5.936, 5.936, 3.532], [3.954, 5.94, 4.948], [3.953, 3.954, 6.365], [5.931, 3.951, 7.799], [5.935, 5.94, 9.216], [3.954, 5.94, 10.634], [0.023, 0.001, 12.082], [1.99, 0.004, 13.454], [1.991, 1.947, 14.857], [0.011, 1.971, 16.275], [-0.004, 3.956, 12.061], [1.991, 3.951, 13.459], [1.993, 5.965, 14.846], [0.012, 5.941, 16.273], [3.931, 0.028, 12.042], [5.921, 0.005, 13.469], [5.919, 1.975, 14.9], [3.94, 1.969, 16.337], [3.958, 3.929, 12.021], [5.92, 3.951, 13.472], [5.917, 5.937, 14.889], [3.941, 5.943, 16.324], [0.025, 0.002, 17.705], [2.004, 7.911, 19.075], [2.015, 1.983, 20.387], [0.016, 2.007, 21.748], [0.03, 7.882, 23.123], [2.008, 0.001, 24.49], [1.959, 1.985, 25.85], [0.017, 1.98, 27.255], [0.032, 3.953, 17.691], [2.01, 3.957, 19.062], [1.968, 5.929, 20.389], [0.015, 5.907, 21.741], [0.031, 3.987, 23.124], [1.983, 3.957, 24.467], [2.023, 5.93, 25.85], [0.018, 5.935, 27.254], [3.932, 7.907, 17.712], [5.908, 7.911, 19.089], [5.902, 1.985, 20.444], [3.942, 1.981, 21.775], [3.927, 0.031, 23.126], [5.904, 0.001, 24.494], [5.954, 1.985, 25.911], [3.938, 1.986, 27.307], [3.924, 3.962, 17.687], [5.902, 3.957, 19.063], [5.946, 5.926, 20.446], [3.941, 5.933, 21.786], [3.927, 3.926, 23.127], [5.932, 3.957, 24.468], [5.893, 5.93, 25.911], [3.938, 5.929, 27.306], [0.034, 0.032, 28.643], [2.007, 7.914, 30.023], [2.022, 1.977, 31.347], [0.014, 1.972, 32.696], [0.032, 3.926, 28.65], [2.005, 3.958, 30.03], [1.958, 5.938, 31.347], [0.014, 5.943, 32.707], [3.925, 7.885, 28.644], [5.908, 7.914, 30.015], [5.898, 1.97, 31.394], [3.947, 1.972, 32.729], [3.927, 3.987, 28.66], [5.909, 3.958, 30.033], [5.959, 5.944, 31.393], [3.946, 5.943, 32.717]]}, "run_times": ["r²SCAN+rVV10 relaxation of a strained layer in VASP, 2 runs (32 atoms): 1,394 to 2,419 s each on 16 vCPUs (AMD EPYC).", "r²SCAN and HSE06 levels of a strained layer in VASP, 2 runs (32 atoms): 1,788 to 2,617 s each on 16 vCPUs (AMD EPYC, Intel Xeon).", "r²SCAN levels of a strained layer, without and with spin–orbit coupling, in VASP, 2 runs (32 atoms): 648 to 1,389 s each on 16 vCPUs (AMD EPYC, Intel Xeon).", "r²SCAN relaxation of the superlattice in VASP (96 atoms): 2,012 s on 60 vCPUs (AMD EPYC)."]}